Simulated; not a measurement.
{"formula": "CaSnO3", "space_group": "Cmcm", "property": "electric field gradients and quadrupole couplings", "method": {"name": "r²SCAN", "program": "dft", "known_error": "In our tests on 74 crystals, 83 quadrupole couplings of various elements lay typically 10% from the measured ones, and within 25% four times in five, though small ones can be far off."}, "notes": ["The gradients are for atoms at rest. Vzz is the tensor's principal value of largest size. A coupling is the size of eQVzz/h, for the isotope's tabulated quadrupole moment Q (Stone, IAEA, INDC(NDS)-0833, 2021). A site's number counts its element's sites in the structure's order.", "Spin–orbit coupling is left out, which can move the gradients at and beside Sn. In our tests it moved some heavy elements' by next to nothing, and Bi's in Bi₂Se₃ by over half.", "The remaining notes are on the crystal's structure and ground state.", "The gap in r²SCAN is typically 20 to 30% too narrow, by our tests."], "caution": "Some of these results are doubtful; see the notes after them.", "values": {"sites": {"Ca": {"Vzz_1e21_V_per_m2": -1.03, "asymmetry": 0.9, "isotope": "43Ca", "quadrupole_coupling_size_MHz": 1.01, "highest_NQR_line_MHz": 0.199}, "Sn": {"Vzz_1e21_V_per_m2": 5.72, "asymmetry": 0.34}, "O1": {"Vzz_1e21_V_per_m2": 7.82, "asymmetry": 0.92, "Vzz_axis": "along c", "isotope": "17O", "quadrupole_coupling_size_MHz": 4.84, "highest_NQR_line_MHz": 1.3}, "O2": {"Vzz_1e21_V_per_m2": -7.54, "asymmetry": 0.65, "Vzz_axis": "at 89° to its shortest bond (to Sn)", "isotope": "17O", "quadrupole_coupling_size_MHz": 4.67, "highest_NQR_line_MHz": 1.31}}}, "structure": {"cell": {"a": 3.124, "b": 10.351, "c": 7.534}, "sites": [["Ca", "4c", 0, 0.2571, 0.25], ["Sn", "4a", 0, 0, 0], ["O", "4c", 0, 0.9218, 0.25], ["O", "8f", 0, 0.3699, 0.5558]], "relaxed_in": "r²SCAN", "starting_structure": "a calculated one from the Open Quantum Materials Database"}, "ground_state": {"method": "r²SCAN", "program": "dft", "energy_above_hull_meV_per_atom": 33, "magnetic_order": "none"}, "notes_on_the_results": {"notes": ["By Löwdin's projections, O1's p orbital along the axis of Vzz holds 1.56 electrons, and the two across it 1.76 each on average; O2's p orbital along the axis of Vzz holds 1.81 electrons, and the two across it 1.63 each on average. These counts move charge from anions to cations, so they compare only between sites with like neighbours, and to about 0.03 electron. In our tests such counts followed large changes of a gradient, but not always those of about 10%.", "Where the asymmetry is near 1, Vzz's sign and axis say little.", "The remaining notes are on the crystal's structure and ground state.", "The crystal lies 33 meV per atom above another structure of this formula, a measured one (COD 9015404) in space group Pnma."]}, "run_times": {"this_property": ["r²SCAN single point with electric field gradients (10 atoms, 324 k-points): 9 s on 4 vCPUs (AMD EPYC).", "r²SCAN single point (10 atoms, 324 k-points): 15 s on 4 vCPUs (AMD EPYC).", "Together these used 96 vCPU-seconds."]}}